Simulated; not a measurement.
{"formula": "NaGdGeO4", "space_group": "Pnma", "property": "refractive index and optical absorption", "method": {"name": "r²SCAN by independent particles, moved to HSE06's gap, without excitons, local fields, phonons or spin–orbit coupling", "program": "dft", "known_error": "We have no test on magnets, and in our tests on 54 other crystals with direct gaps over 1.2 eV, it missed the refractive index measured below the gap by 3% on average."}, "notes": ["In a magnet one shift for all transitions is crude, and those within an ion's own shell, which colour many such crystals, are missing. r²SCAN misplaces the f levels of Gd, so the transitions from or to them are unreliable.", "The remaining notes are on the crystal's structure and ground state.", "The gap in r²SCAN is typically 20 to 30% too narrow, by our tests.", "r²SCAN can choose the wrong magnetic order, or give one to a crystal that really has none."], "caution": "The crystal's structure or ground state is in some doubt; see the notes after the results.", "structure": {"cell": {"a": 11.53, "b": 6.533, "c": 5.291}, "sites": [["Na", "4a", 0, 0, 0], ["Gd", "4c", 0.2218, 0.25, 0.4998], ["Ge", "4c", 0.4047, 0.25, 0.0596], ["O", "4c", 0.0452, 0.25, 0.3179], ["O", "4c", 0.3922, 0.25, 0.7337], ["O", "8d", 0.1707, 0.5442, 0.7099]], "relaxed_in": "r²SCAN", "starting_structure": "a calculated one from the Materials Project"}, "values": {"refractive_index_at_long_wavelengths": 1.74, "electronic_permittivity": 3.05, "refractive_index_at_589_nm": 1.77, "refractive_index_at_589_nm_by_polarisation": {"along a": 1.78, "along b": 1.75, "along c": 1.76}, "birefringence_at_long_wavelengths": 0.029, "birefringence_at_589_nm": 0.031, "abbe_number": 48, "onset_of_direct_absorption_at_1_per_μm_eV": 5.69, "onset_above_band_gap_eV": 0.27, "onset_of_direct_absorption_at_10_per_μm_eV": 6.59, "direct_absorption_at_589_nm_per_μm": 0, "efficiency_of_an_ideal_solar_cell_0.5_μm_thick_by_direct_absorption_percent": 0.0}, "ground_state": {"method": "r²SCAN", "program": "dft", "energy_above_hull_meV_per_atom": 0, "magnetic_order": "antiferromagnetic", "kind_of_order_is_decided_in_this_method": false}, "notes_on_the_results": {"notes": ["Every transition is moved up by 1.20 eV, which makes the least direct gap 5.54 eV, as in HSE06. The band gap in HSE06 is 5.42 eV, and without phonons nothing is absorbed between the two.", "The transition across r²SCAN's least direct gap, at Γ, is forbidden or nearly so: its Kane energy 2|p|²/m is under 0.01 eV. The first transition at that point whose mean Kane energy is 1 eV or more lies 0.10 eV higher.", "Some polarisation reaches 1 per μm at 5.63 eV, and at 5.78 eV all of them do, a spread of 0.15 eV. By axis, it is first reached at 5.77 eV along a, 5.63 eV along b and 5.78 eV along c.", "Up to 13 eV, the mean ε₂, smoothed, has a peak of 4.3 at 8.6 eV.", "The onsets share the error of HSE06's gap. In our tests on crystals other than halides to which it gave 4 to 6 eV, HSE06 missed 14 measured band gaps by 0.4 eV on average, nearly always too narrow, and 28 edges of absorption by as much, either way.", "The remaining notes are on the crystal's structure and ground state.", "The magnetic order is undecided, since the lowest states are too close to rank with confidence.", "The gap depends on the order: in r²SCAN and on the same k-points, another state, with a net moment of 3.5 μB per formula unit, has a gap that is 0.08 eV narrower."]}, "run_times": {"this_property": ["HSE06 single point with band energies (28 atoms, 18 k-points, bands at 7 k-points, spin-polarised): 2.6 min on 16 vCPUs (AMD EPYC).", "r²SCAN single point with independent-particle optics, 2 runs (28 atoms, 108 k-points, spin-polarised): 1.8 min (1 k-point for the optics, 97 empty bands) and 21 min (133 empty bands) on 16 vCPUs (AMD EPYC).", "Together these used 6.8 vCPU-hours."]}}